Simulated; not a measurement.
{"material": "amorphous SiO₂/largely crystalline HfO₂ with an oxide layer of 75% Be and 25% Ce", "family": "dipole layers between amorphous silica and largely crystalline hafnia", "design": {"dopant": "Be", "codopant": "Ce", "share": 25}, "added_cations_1e14_per_cm2": {"Be": 5.44, "Ce": 1.81}, "method": "Learned potentials made this structure. NEP89 quenched the two films, and PET-MAD relaxed them, and then, with every mass set to 25 u, melted the middle of the stack at 5000 K, held it at 3200 K for 4.5 ps, cooled it to 1400 K in 9 ps and then to 100 K, and relaxed it. r²SCAN at 500 eV (PAW, Γ point, dipole correction) then relaxed it for up to 12 steps, towards 0.12 eV/Å. Atoms tagged 0 stayed where the potentials put them, and those tagged 2 moved as one body. The undoped stacks' and crystalline oxides' values were calculated beforehand in the DFT code, with the same PAW files. A threshold shift is the vacuum step of a blank, which is the same stack with a layer of HfO₂, less this stack's.", "check_against_measurements": "This method missed its check: for six elements, differences between mean shifts were 0.32 V off, where 0.25 was allowed and predicting no change gives 0.44. That supports a large change's direction, and not its size. The other quantities are unchecked. No measured shift was compared for Be. No measured shift was compared for Ce.", "limits": "There is no silicon channel, gate metal or fixed charge, and the layer was put at the interface by hand. The potentials have no explicit long-range electrostatics. PET-MAD's energies favour large dipoles more than r²SCAN's do, so it probably exaggerates differences between layers. The slab's free faces can set its gap. The melt's height is fixed by an assumed volume for each oxide, which the added thickness mostly repeats.", "note": "This is one small glass. Its step scatters from glass to glass by 0.6 to 1.2 V, depending on the layer, so only the mean of many is a prediction. A state's shares are as the DFT code divides it among the atoms, and another division would give other shares.", "zero_of_the_shifts": "The blank only adds HfO₂ to HfO₂, which should shift nothing, yet its vacuum step lies 0.26 ± 0.05 V from that of the stack with no layer, for an unknown cause. So the zero of these shifts is unsure by about that much, and those from the blank were mostly more negative than the measured ones. This layer's mean shift is negative from the blank and positive from the stack with no layer, so the calculation doesn't show which way it moves a threshold.", "threshold_shift_of_all_cells_V": {"mean": -0.1, "standard_error": 0.067, "cells": 124, "mean_from_the_stack_with_no_layer": 0.153}, "r2SCAN": {"vacuum_step_hafnia_less_silica_eV": -1.631, "slab_gap_eV": 1.69, "highest_filled_state_shares": {"O": 0.92, "Si": 0.03, "Hf": 0.0, "Be": 0.01, "Ce": 0.04}, "lowest_empty_state_shares": {"O": 0.04, "Si": 0.0, "Hf": 0.0, "Be": 0.0, "Ce": 0.96}, "threshold_shift_V": 0.715, "largest_force_left_eV_per_angstrom": 0.065, "dopants": {"Be": {"effective_coordination_number": 3.36, "oxygen_bond_angstrom": 1.596, "share_of_its_oxygens_on_Si": 0.31, "share_of_its_oxygens_on_Hf": 0.69}, "Ce": {"effective_coordination_number": 3.92, "oxygen_bond_angstrom": 2.146, "share_of_its_oxygens_on_Si": 0.56, "share_of_its_oxygens_on_Hf": 0.33}}, "Si_O_Si_bridges": 41, "oxygens_on_one_Si": 14, "O_O_bonds": 0}, "structure_from_the_learned_potentials": {"cell_angstrom": [10.5, 10.5, 29.0], "elements": "O O O O O O O O O O Si O O Si O Si O Si Si Si O O Si O Si Si O O O O O O O O O Si Si Si Si O O O O Si Si Si Si O O O O O O Si O Si Si Si O Si Si O O O Si O O O O O O O O O Hf O O Hf O O O O Hf Hf O Hf Hf O O O O O O O Hf Hf Hf O O O Hf O O O O Hf O O O O O Hf Hf O O O O Hf O O O Hf Hf O O Hf Hf O O O Hf O Hf O O Hf Hf O Hf O Hf O O O Be Be Be O Ce O O O O O O Be O Be O Ce Be O", "tags": "111111010110011001101100110001111110100000001100101011010100010101000000212212122222111121121111122112211112221212222211212122112222211111212211111111111111111111", "positions_angstrom": [[0.788, 4.456, 13.277], [6.773, 6.462, 12.886], [9.616, 9.86, 11.428], [1.278, 0.547, 10.481], [9.789, 5.18, 11.467], [1.472, 6.684, 12.09], [4.453, 9.65, 7.209], [9.494, 9.155, 14.194], [8.537, 1.467, 6.76], [8.279, 7.196, 10.748], [3.068, 6.47, 12.412], [7.376, 3.233, 5.447], [0.946, 4.693, 7.449], [2.28, 3.742, 13.016], [5.938, 0.459, 11.226], [6.876, 3.673, 9.371], [5.668, 2.308, 6.972], [6.487, 1.261, 12.59], [1.208, 2.176, 10.757], [7.638, 4.477, 6.488], [7.501, 4.709, 10.416], [7.025, 2.101, 9.68], [7.037, 1.801, 6.233], [3.736, 7.984, 9.268], [0.202, 5.845, 12.638], [10.397, 10.274, 10.038], [4.227, 7.091, 6.861], [0.634, 2.072, 7.041], [2.06, 8.692, 7.342], [1.548, 9.464, 14.813], [6.954, 2.768, 12.337], [3.974, 6.282, 11.084], [8.049, 0.701, 13.05], [10.299, 2.384, 11.523], [4.185, 9.527, 14.986], [10.15, 5.696, 7.473], [2.88, 8.592, 14.736], [1.544, 3.213, 7.778], [5.978, 0.838, 9.62], [6.539, 0.26, 5.856], [0.088, 8.867, 9.175], [5.784, 6.479, 8.838], [7.687, 3.846, 7.986], [4.573, 2.698, 8.098], [7.086, 7.569, 11.767], [4.842, 7.122, 10.018], [0.469, 8.68, 7.593], [9.09, 5.178, 6.348], [5.813, 8.036, 10.91], [5.279, 3.87, 9.013], [9.667, 6.622, 13.571], [10.352, 9.984, 6.817], [2.377, 2.871, 11.667], [8.804, 9.767, 12.851], [9.738, 0.863, 8.947], [9.826, 1.948, 16.469], [5.798, 6.813, 7.23], [8.762, 5.718, 10.349], [4.536, 1.378, 9.054], [9.944, 0.983, 7.347], [3.575, 8.362, 7.679], [7.465, 8.852, 12.667], [6.461, 5.6, 6.402], [3.268, 5.025, 13.117], [6.073, 9.755, 7.072], [5.547, 1.141, 13.898], [9.519, 5.755, 8.966], [6.605, 8.215, 6.92], [3.15, 3.108, 7.438], [6.627, 10.364, 8.488], [1.504, 2.949, 9.366], [10.481, 7.232, 7.076], [4.784, 1.237, 21.735], [8.29, 5.617, 17.626], [1.282, 7.958, 23.125], [1.279, 9.212, 21.542], [6.744, 1.344, 16.91], [6.53, 5.373, 22.024], [2.445, 2.744, 14.222], [1.284, 6.486, 21.737], [6.53, 3.998, 23.495], [8.278, 9.214, 21.542], [10.031, 5.375, 22.025], [4.783, 2.706, 23.126], [3.372, 1.78, 16.472], [1.387, 3.904, 19.441], [0.003, 9.574, 16.109], [10.235, 5.101, 19.856], [8.281, 6.489, 21.735], [3.637, 7.794, 19.064], [3.09, 4.97, 19.908], [1.285, 3.96, 21.545], [6.637, 5.158, 19.97], [6.631, 10.393, 19.901], [10.172, 6.145, 17.972], [1.613, 8.429, 19.415], [1.877, 3.184, 16.017], [3.033, 1.558, 23.552], [3.031, 3.999, 23.503], [8.667, 9.703, 17.468], [6.567, 6.253, 18.153], [10.027, 1.56, 23.552], [3.033, 6.81, 23.553], [4.406, 10.363, 17.742], [9.995, 7.861, 19.267], [4.937, 9.327, 19.359], [7.841, 7.066, 15.107], [6.531, 9.25, 23.5], [8.282, 1.242, 21.726], [4.782, 6.488, 21.733], [2.982, 10.225, 19.887], [10.029, 0.124, 22.026], [4.808, 3.731, 19.479], [6.53, 6.807, 23.552], [10.031, 6.81, 23.551], [4.788, 9.213, 21.54], [4.779, 3.961, 21.544], [3.031, 0.124, 22.025], [1.338, 9.585, 17.846], [9.091, 0.752, 15.666], [1.28, 1.236, 21.742], [5.089, 0.694, 15.818], [4.783, 7.958, 23.124], [9.748, 0.149, 19.897], [3.032, 9.251, 23.494], [8.281, 2.708, 23.121], [2.545, 0.851, 18.137], [6.788, 2.836, 19.249], [8.282, 3.966, 21.539], [6.536, 1.557, 23.549], [8.281, 7.958, 23.126], [10.03, 4.001, 23.496], [6.534, 0.121, 22.024], [1.608, 6.74, 18.29], [10.174, 7.598, 16.246], [3.418, 6.364, 17.349], [8.38, 9.214, 19.361], [5.373, 7.093, 16.718], [1.281, 2.709, 23.129], [0.715, 4.329, 17.593], [3.032, 5.371, 22.029], [10.026, 9.251, 23.497], [6.67, 9.736, 15.66], [3.346, 2.528, 19.037], [10.047, 1.382, 19.061], [8.006, 6.022, 13.872], [7.768, 0.095, 16.441], [2.938, 4.755, 16.329], [6.001, 7.965, 14.81], [2.836, 7.455, 15.85], [0.939, 1.972, 19.192], [4.977, 4.99, 17.992], [8.173, 4.513, 14.058], [3.446, 7.748, 13.367], [9.065, 2.096, 17.956], [7.414, 2.056, 18.076], [10.225, 3.119, 15.456], [9.354, 7.553, 14.836], [0.832, 1.288, 16.748], [8.989, 3.023, 13.143], [7.579, 3.89, 20.064], [6.633, 8.002, 19.088]]}, "structure_after_r2SCAN": {"cell_angstrom": [10.5, 10.5, 29.0], "elements": "O O O O O O O O O O Si O O Si O Si O Si Si Si O O Si O Si Si O O O O O O O O O Si Si Si Si O O O O Si Si Si Si O O O O O O Si O Si Si Si O Si Si O O O Si O O O O O O O O O Hf O O Hf O O O O Hf Hf O Hf Hf O O O O O O O Hf Hf Hf O O O Hf O O O O Hf O O O O O Hf Hf O O O O Hf O O O Hf Hf O O Hf Hf O O O Hf O Hf O O Hf Hf O Hf O Hf O O O Be Be Be O Ce O O O O O O Be O Be O Ce Be O", "tags": "111111010110011001101100110001111110100000001100101011010100010101000000212212122222111121121111122112211112221212222211212122112222211111212211111111111111111111", "positions_angstrom": [[0.921, 4.272, 13.21], [6.941, 6.309, 12.934], [9.696, 9.795, 11.424], [1.341, 0.486, 10.402], [9.861, 5.051, 11.424], [1.565, 6.518, 12.047], [4.453, 9.65, 7.209], [9.695, 8.96, 14.138], [8.537, 1.467, 6.76], [8.35, 7.128, 10.781], [3.163, 6.304, 12.325], [7.376, 3.233, 5.447], [0.946, 4.693, 7.449], [2.417, 3.581, 12.945], [6.024, 0.404, 11.212], [6.876, 3.673, 9.371], [5.668, 2.308, 6.972], [6.65, 1.17, 12.559], [1.272, 2.1, 10.716], [7.638, 4.477, 6.488], [7.503, 4.698, 10.421], [7.017, 2.102, 9.671], [7.037, 1.801, 6.233], [3.736, 7.984, 9.268], [0.314, 5.654, 12.585], [10.419, 10.264, 10.021], [4.227, 7.091, 6.861], [0.634, 2.072, 7.041], [2.06, 8.692, 7.342], [1.841, 9.206, 14.723], [7.181, 2.656, 12.323], [3.981, 6.118, 10.951], [8.167, 0.549, 13.072], [10.386, 2.288, 11.513], [4.488, 9.349, 14.863], [10.15, 5.696, 7.473], [3.198, 8.382, 14.632], [1.544, 3.213, 7.778], [5.978, 0.838, 9.62], [6.539, 0.26, 5.856], [0.088, 8.867, 9.175], [5.784, 6.479, 8.838], [7.687, 3.846, 7.986], [4.573, 2.698, 8.098], [7.149, 7.435, 11.798], [4.841, 7.088, 10.007], [0.469, 8.68, 7.593], [9.09, 5.178, 6.348], [5.822, 7.884, 11.01], [5.279, 3.87, 9.013], [9.811, 6.404, 13.569], [10.352, 9.984, 6.817], [2.496, 2.725, 11.594], [8.922, 9.618, 12.855], [9.738, 0.863, 8.947], [10.189, 1.714, 16.403], [5.798, 6.813, 7.23], [8.807, 5.644, 10.363], [4.536, 1.378, 9.054], [9.944, 0.983, 7.347], [3.575, 8.362, 7.679], [7.565, 8.716, 12.692], [6.461, 5.6, 6.402], [3.392, 4.872, 13.042], [6.073, 9.755, 7.072], [5.728, 1.069, 13.876], [9.519, 5.755, 8.966], [6.605, 8.215, 6.92], [3.15, 3.108, 7.438], [6.627, 10.364, 8.488], [1.504, 2.949, 9.366], [10.481, 7.232, 7.076], [5.254, 0.921, 21.619], [8.746, 5.304, 17.53], [1.752, 7.642, 23.009], [1.75, 8.896, 21.425], [7.11, 1.146, 16.835], [7.001, 5.057, 21.908], [2.637, 2.559, 14.123], [1.754, 6.17, 21.621], [7.0, 3.682, 23.378], [8.748, 8.898, 21.426], [10.502, 5.059, 21.908], [5.254, 2.39, 23.01], [3.708, 1.527, 16.393], [1.846, 3.614, 19.35], [0.328, 9.36, 16.019], [10.699, 4.814, 19.755], [8.752, 6.173, 21.618], [4.06, 7.502, 18.998], [3.547, 4.689, 19.781], [1.755, 3.644, 21.429], [7.108, 4.876, 19.848], [7.078, 10.092, 19.777], [10.604, 5.88, 17.875], [2.051, 8.15, 19.299], [2.256, 2.955, 15.965], [3.504, 1.243, 23.436], [3.502, 3.684, 23.387], [9.016, 9.481, 17.357], [7.019, 5.948, 18.029], [10.497, 1.244, 23.436], [3.504, 6.494, 23.436], [4.806, 10.069, 17.632], [10.415, 7.566, 19.153], [5.381, 9.017, 19.234], [8.074, 6.869, 15.164], [7.001, 8.934, 23.384], [8.752, 0.926, 21.61], [5.252, 6.172, 21.617], [3.429, 9.931, 19.778], [10.5, -0.192, 21.909], [5.256, 3.437, 19.362], [7.001, 6.491, 23.435], [10.502, 6.494, 23.434], [5.258, 8.897, 21.424], [5.249, 3.645, 21.427], [3.502, -0.192, 21.908], [1.75, 9.307, 17.738], [9.41, 0.579, 15.558], [1.751, 0.92, 21.625], [5.437, 0.491, 15.758], [5.254, 7.642, 23.008], [10.218, -0.162, 19.779], [3.502, 8.935, 23.377], [8.752, 2.392, 23.005], [2.943, 0.561, 18.053], [7.216, 2.537, 19.2], [8.752, 3.65, 21.423], [7.006, 1.241, 23.433], [8.751, 7.642, 23.01], [10.5, 3.685, 23.38], [7.004, -0.195, 21.908], [2.038, 6.486, 18.149], [10.501, 7.375, 16.166], [3.845, 6.084, 17.246], [8.815, 8.92, 19.245], [5.744, 6.897, 16.738], [1.752, 2.394, 23.013], [1.182, 4.072, 17.516], [3.503, 5.056, 21.913], [10.497, 8.935, 23.381], [6.993, 9.561, 15.552], [3.795, 2.229, 18.957], [10.479, 1.088, 18.958], [8.197, 5.82, 13.912], [8.104, -0.102, 16.337], [3.38, 4.498, 16.185], [6.237, 7.76, 14.806], [3.306, 7.232, 15.741], [1.374, 1.685, 19.081], [5.426, 4.692, 17.868], [8.335, 4.32, 14.177], [3.627, 7.581, 13.224], [9.466, 1.812, 17.91], [7.822, 1.768, 18.023], [10.573, 2.931, 15.451], [9.578, 7.354, 14.826], [1.16, 0.986, 16.65], [9.161, 2.82, 13.25], [8.043, 3.603, 19.953], [7.094, 7.691, 18.988]]}, "run_times": ["melt and quench of 2 cells with the learned potential PET-MAD, 64 runs (162 atoms): 1,854 to 4,591 s each on 4 vCPUs (AMD EPYC, Intel Xeon).", "r²SCAN relaxation, 128 runs (162 atoms): 320 to 6,192 s each on 16 vCPUs (AMD EPYC, Intel Xeon).", "HSE06 single point, 4 runs (162 atoms): 455 to 1,738 s each on 16 vCPUs (AMD EPYC, Intel Xeon)."]}